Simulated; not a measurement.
{"formula": "ScNiCu4", "space_group": "F-43m", "property": "optical response and colour of a metal", "method": {"name": "r²SCAN", "program": "dft", "known_error": "In our tests on 21 metals, its reflectance near 633 nm missed the measured one by 4 percentage points in the median, but by 19 to 28 in copper, TiN and AuAl₂, and in an earlier test by 38 in VN."}, "notes": ["The spectrum is that of independent particles, without local fields or spin–orbit coupling. The free electrons' damping isn't calculated, but taken as 0.1 eV. The transitions between bands are smeared by 0.1 eV, and their lifetimes, which would smooth peaks and dips, are left out.", "A reflectance is a flat surface's at normal incidence, and the colour is that of its mirror reflection in daylight. They and ε are means over polarisations. The film is free-standing and has that mean ε, and the sunlight is AM1.5G. The sphere is far smaller than the wavelength, and a value for a range is a mean over photon energy. The dip is the lowest clear local minimum from 390 to 750 nm, and its place is only rough.", "r²SCAN puts the filled d bands of Cu too high, so any transitions from them begin too low, in a true metal by some tenths of an eV.", "The lowest plasmon is taken as the first energy at which ε₁ rises through zero with an ε₂ under 2, or under 5 if that zero is sharp. The strongest peak of energy loss can lie far higher. Over 8 eV ε₁ often grazes zero, so the plasmon can be many eV wide, and another zero could have counted. Its energy hasn't been tested against measurement."], "values": {"unscreened_plasma_energy_of_free_electrons_eV": 4.45, "lowest_plasmon_eV": 9.52, "interband_onset_eV": null, "reflectance_percent": {"450 nm": 44, "550 nm": 62, "633 nm": 70, "650 nm": 69}, "permittivity_at_633_nm": {"ε1": -14, "ε2": 23}, "dip_in_reflectance": {"wavelength_nm": 450, "reflectance_percent": 44}, "interband_ε2": {"0.5 eV": 112, "0.75 eV": 38, "1 eV": 23, "1.25 eV": 34, "1.5 eV": 20, "2 eV": 20, "3 eV": 16, "5 eV": 5.5}, "plasmonic_quality_−ε1/ε2_at_633_nm": 0.64, "colour_CIELAB": {"L*": 83, "a*": 1, "b*": 15, "C*": 15}, "sunlight_absorbed_by_an_opaque_piece_percent": 37, "daylight_through_a_10_nm_film_percent": 27, "absorption_of_a_small_sphere_in_water_um2_per_um3": {"400 to 700 nm": 17, "700 to 1350 nm": 4.9}, "mean_interband_ε2_from_800_to_2500_nm": 39}, "structure": {"cell": {"a": 6.765}, "sites": [["Sc", "4a", 0, 0, 0], ["Ni", "4c", 0.25, 0.25, 0.25], ["Cu", "16e", 0.6243, 0.6243, 0.6243]], "relaxed_in": "r²SCAN", "starting_structure": "a calculated one from the Alexandria database"}, "ground_state": {"method": "r²SCAN", "program": "dft", "energy_above_hull_meV_per_atom": 61, "magnetic_order": "none"}, "notes_on_the_results": {"notes": ["The mean ε₁ first rises through zero at 1.47 eV, but with an ε₂ of 19 that is too damped to count as a plasmon. The lowest zero that is sharp, or has little loss, is the plasmon at 9.52 eV.", "Up to 8 eV, the mean ε₂ of the transitions between bands has local peaks of 36 at 1.2 eV, 37 at 1.7 eV and 17 at 3.1 eV. It is already over 1 at 0.3 eV, the lowest energy that is looked at, so no onset is given. A clear window, in which it stays under 1 just above the plasmon, is looked for only where the plasmon lies under 5 eV.", "Between 0.5 and 5 eV, a small sphere of it in water absorbs with its most prominent peak at 2.56 eV, where its cross-section for each volume is 26 μm² per μm³ and ε is −2.8 + 11i. By 5 eV that cross-section has risen further, to 92. The sphere's plasmon needs ε₁ near −3.5 and a small ε₂."]}, "run_times": {"this_property": ["r²SCAN single point with independent-particle optics (6 atoms, 9×9×9 k-mesh, 90 bands, k·p interpolation between the k-points): 61 s on 4 vCPUs (Intel Xeon)."]}}